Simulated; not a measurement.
{"formula": "ThRu2Si2", "space_group": "I4/mmm", "property": "Raman spectrum", "method": {"name": "harmonic modes at Γ, from force constants by perturbation theory in r²SCAN", "program": "The DFT code, with our own scripts for the modes and their symmetries", "known_error": "In our tests on 8 metals, half of 23 measured Raman lines were met within 2.1%, but three were 13 to 15% off."}, "notes": ["Only a few kinds of bond are examined in naming a mode's motion, so it may also stretch others.", "The lines' areas aren't calculated.", "The k-points can move a metal's low modes far: in our tests a denser mesh raised one by half in one metal, and made a large imaginary one real in another.", "The vibrations are calculated without spin–orbit coupling, which can shift them with such heavy atoms."], "caution": "Some of these results are doubtful; see the notes after them.", "structure": {"cell": {"a": 4.209, "c": 9.744}, "sites": [["Th", "2a", 0, 0, 0], ["Ru", "4d", 0, 0.5, 0.25], ["Si", "4e", 0, 0, 0.3664]], "relaxed_in": "r²SCAN", "starting_structure": "a calculated one from the Materials Project"}, "values": {"lines_allowed_by_symmetry": 4, "strongest_line_cm-1": null, "strongest_line_percent_of_area": null, "strongest_line_efficiency_1e-9_per_cm_per_sr": null, "total_efficiency_1e-9_per_cm_per_sr": null, "lines": [{"frequency_cm-1": 168, "symmetry": "B1g", "kinetic_energy_and_motion": "Ru 100%"}, {"frequency_cm-1": 217, "symmetry": "Eg", "kinetic_energy_and_motion": "Ru 82%, Si 18%"}, {"frequency_cm-1": 382, "symmetry": "A1g", "kinetic_energy_and_motion": "Si 100%"}, {"frequency_cm-1": 387, "symmetry": "Eg", "kinetic_energy_and_motion": "Si 82%, Ru 18%; stretches Ru–Si"}], "optical_modes_by_where_symmetry_allows_them": {"Raman": "A1g + B1g + 2Eg", "infrared": "2A2u + 2Eu"}}, "ground_state": {"method": "r²SCAN", "program": "dft", "energy_above_hull_meV_per_atom": 0, "magnetic_order": "none"}, "notes_on_the_results": {"notes": ["In r²SCAN the crystal has no gap, so any laser would be in resonance.", "A separate calculation of its harmonic spectrum, by frozen waves, found no imaginary mode at its own wavevectors."]}, "run_times": {"this_property": ["r²SCAN DFPT Γ-point phonons with their ground state (5 atoms, 1,125 k-points): 98 s on 16 vCPUs (Intel Xeon)."]}}